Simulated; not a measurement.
{"formula": "Hf3Re2Zn", "space_group": "P4/mmm", "property": "relaxed structure and formation energy", "method": {"name": "r²SCAN", "program": "dft", "known_error": "On alloys and other crystals with few anions or none in our tests, it missed measured formation enthalpies by 0.05 eV per atom and volumes by 1.5% on average. Its competing phases and elements may have used any of our builds. Put on one zero, their energies agreed within 0.13 meV per atom in nine of ten, but about one magnetic run in fifty ended in another state."}, "notes": ["A learned potential took the relaxation's first steps, and DFT finished it. No distortion of lower symmetry was looked for, except any that an order of spins or orbitals brings, so the crystal may be unstable against one.", "The values with spin–orbit coupling rest on a further run, with no atom moved. All the others leave it out.", "The hull is built from a list of measured and predicted phases of these elements, in the same method. Most of those were relaxed by a learned potential and then loosely by DFT, which in a few left the potential's cell as it was.", "In our tests the cohesive energies of 22 transition metals missed by 0.4 eV per atom on average, and a compound carries its elements' errors in proportion.", "The states at the Fermi level are averaged over about 0.1 eV.", "A label such as Hf1 counts that element's sites, in the structure's order.", "The formation energy is relative to hcp Hf, hcp Re and hcp Zn.", "Our list of phases has no other structure of this formula, so none was compared."], "values": {"formation_energy_eV_per_atom": -0.375, "energy_above_hull_meV_per_atom": 3, "cohesive_energy_eV_per_atom": 6.32, "band_gap_eV": 0.0, "states_at_fermi_level_per_eV_per_atom": 0.58, "unenhanced_sommerfeld_coefficient_mJ_per_K2_per_mol_of_atoms": 1.37, "density_g_per_cm3": 15.2, "volume_Å3_per_atom": 17.72, "magnetic_order": "none", "formation_energy_with_spin_orbit_eV_per_atom": -0.366, "band_gap_with_spin_orbit_eV": 0.0, "states_at_fermi_level_with_spin_orbit_per_eV_per_atom": 0.58, "dimensions_of_bonding": 3, "is_polar": false, "nearest_neighbours_Å": {"Hf–Re": 2.77, "Hf–Zn": 2.89}, "neighbours": {"Hf1": "8 Re at 2.87 Å and 6 Hf (2 at 3.16 and 4 at 3.30 Å)", "Hf2": "4 Re at 2.77 Å, 4 Zn at 2.89 Å and 6 Hf (1 at 3.16, 4 at 3.30 and 1 at 3.41 Å)", "Re": "8 Hf (4 at 2.77 and 4 at 2.87 Å), 1 Zn at 3.20 Å and 5 Re (4 at 3.30 and 1 at 3.34 Å)", "Zn": "8 Hf at 2.89 Å, 2 Re at 3.20 Å and 4 Zn at 3.30 Å"}, "lowest_mixture_of_other_formulas": [{"formula": "Hf2ReZn", "space_group": "P4/mmm", "share_of_atoms": 0.667, "formation_energy_eV_per_atom": -0.39, "structure_is_from": "Alexandria"}, {"formula": "HfRe2", "space_group": "P6_3/mmc", "share_of_atoms": 0.2, "formation_energy_eV_per_atom": -0.443, "structure_is_from": "the Materials Project"}, {"formula": "Hf3Re", "space_group": "Immm", "share_of_atoms": 0.133, "formation_energy_eV_per_atom": -0.222, "structure_is_from": "Alexandria"}], "energy_above_that_mixture_meV_per_atom": 3}, "structure": {"cell": {"a": 3.305, "c": 9.737}, "sites": [["Hf", "1a", 0, 0, 0], ["Hf", "2g", 0, 0, 0.3249], ["Re", "2h", 0.5, 0.5, 0.1715], ["Zn", "1d", 0.5, 0.5, 0.5]], "relaxed_in": "r²SCAN", "before_relaxation": {"source": "a calculated one from the Alexandria database", "space_group": "P4/mmm", "cell": {"a": 3.311, "c": 9.847}, "sites": [["Hf", "1a", 0, 0, 0], ["Hf", "2g", 0, 0, 0.3236], ["Re", "2h", 0.5, 0.5, 0.1706], ["Zn", "1d", 0.5, 0.5, 0.5]]}}, "notes_on_the_results": {"notes": ["The relaxed crystal is itself among the listed phases, one from Alexandria.", "No lower state came from starting with parallel or opposed spins."]}, "run_times": {"relaxation_and_ground_state": ["The learned potential PET-MAD, first guess at the structure, which DFT may not use (6 atoms): 21 s on 4 vCPUs (AMD EPYC).", "r²SCAN single point, 11 runs: from 4 s (6 atoms, 288 k-points, light settings) to 16 s (12 atoms, 144 k-points, spin-polarised, light settings) on 4 vCPUs (AMD EPYC), summing to 93 s.", "r²SCAN relaxation (6 atoms, 384 k-points, 5 steps): 8 s on 4 vCPUs (AMD EPYC).", "r²SCAN relaxation (6 atoms, 864 k-points, 4 steps): 8 s on 16 vCPUs (AMD EPYC).", "r²SCAN single point with band energies (6 atoms, 392 k-points, bands at 205 k-points): 11 s on 4 vCPUs (AMD EPYC).", "r²SCAN single point with density of states (6 atoms, 243 k-points, 1,944-point k-mesh for the density of states): 8 s on 4 vCPUs (AMD EPYC).", "r²SCAN+SOC single point with density of states (6 atoms, 243 k-points, 1,944-point k-mesh for the density of states): 17 s on 16 vCPUs (AMD EPYC).", "Together these used 16 vCPU-minutes."]}}